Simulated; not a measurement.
{"formula": "InAl3As4", "space_group": "P-43m", "property": "lattice thermal conductivity", "of": {"temperature_K": 300}, "method": {"name": "the phonons' Boltzmann equation with three-phonon, four-phonon and isotope scattering, and wave-like tunnelling between branches, on forces from r²SCAN", "program": "The DFT code, phono3py 4.13 and FourPhonon 1.3, with our own scripts for the force constants", "known_error": "In our test of r²SCAN near 300 K on 44 crystals that are bonded in three dimensions, it lay typically 13% above single crystals' measured values and 50% above polycrystals', and one in ten was off by a factor of 2."}, "notes": ["The conductivity is the ordered model's. Scattering by disorder is left out, so the disordered alloy's may be several times lower, above all where it mixes unlike masses.", "The conductivity is a mean over directions, for the perfect lattice as it is at 0 K, whether or not that survives to this temperature.", "The force constants were fitted to the forces in 78 randomly displaced supercells, with Born charges found by perturbation theory with r²SCAN.", "The strongest bonds set the cubic forces' share, which says little of a loosely held atom.", "The carriers' medians are weighted by the heat that each mode carries, and that of the free path needn't be the product of the other two. These medians follow whichever modes still carry the heat, so more scattering can raise them.", "Branches are counted from the lowest at each wavevector.", "The phonons' mesh has 1,331 wavevectors, and a listed mode's share of the heat is that of all its equivalent wavevectors together. The modes nearest Γ also stand for the longer waves that the mesh misses, so their shares, and those of the lowest frequencies, depend on the mesh.", "Tunnelling between branches is in the conductivity, and is left out of the shares of the heat and of the medians. Tunnelling isn't calculated again for any figure in grains, with one isotope or without four-phonon scattering.", "The grains' walls are taken to scatter every phonon.", "Wavevectors q are in the reciprocal axes of the conventional cell.", "The remaining notes are on the crystal's structure and ground state.", "The gap in r²SCAN is typically 20 to 30% too narrow, by our tests."], "values": {"conductivity_W_per_m_K": 31, "isotopically_pure_conductivity_W_per_m_K": 31, "conductivity_in_100_nm_grains_W_per_m_K": 11, "lattice_thermal_diffusivity_mm2_per_s": 20, "isochoric_heat_capacity_MJ_per_m3_K": 1.55, "heat_carriers": {"median_free_path_nm": 280, "median_speed_km_per_s": 2.5, "median_lifetime_ps": 110, "percent_of_heat_capacity_that_carries_half_the_heat": 1.6}, "frequency_below_which_heat_is_carried_cm-1": {"50%": 56, "90%": 120}, "percent_of_heat_by_frequency_cm-1": {"0 to 20": 10, "20 to 40": 18, "40 to 60": 31, "60 to 80": 16, "80 to 100": 8, "100 to 120": 8, "120 to 140": 3, "140 to 160": 2, "over 160": 5}, "percent_of_heat_by_branch": {"1": 26, "2": 25, "3": 23, "4": 1, "5": 3, "6": 5, "7 to 24": 16}, "modes_that_carry_the_most_heat": [{"branch": 3, "at": "q = (1/11, 1/11, 0)", "equivalent_wavevectors": 12, "frequency_cm-1": 40, "speed_km_per_s": 5.1, "lifetime_ps": 210, "percent_of_heat": 5.2}, {"branch": 3, "at": "q = (1/11, 0, 0)", "equivalent_wavevectors": 6, "frequency_cm-1": 26, "speed_km_per_s": 4.9, "lifetime_ps": 350, "percent_of_heat": 5.0}, {"branch": 1, "at": "q = (1/11, 1/11, 0)", "equivalent_wavevectors": 12, "frequency_cm-1": 18, "speed_km_per_s": 2.4, "lifetime_ps": 550, "percent_of_heat": 3.2}, {"branch": 2, "at": "q = (1/11, 0, 0)", "equivalent_wavevectors": 6, "frequency_cm-1": 18, "speed_km_per_s": 3.3, "lifetime_ps": 500, "percent_of_heat": 3.2}, {"branch": 1, "at": "q = (1/11, 0, 0)", "equivalent_wavevectors": 6, "frequency_cm-1": 18, "speed_km_per_s": 3.3, "lifetime_ps": 500, "percent_of_heat": 3.2}, {"branch": 3, "at": "q = (2/11, 1/11, 0)", "equivalent_wavevectors": 24, "frequency_cm-1": 59, "speed_km_per_s": 4.2, "lifetime_ps": 110, "percent_of_heat": 3.0}, {"branch": 1, "at": "q = (2/11, 1/11, 0)", "equivalent_wavevectors": 24, "frequency_cm-1": 32, "speed_km_per_s": 3.0, "lifetime_ps": 190, "percent_of_heat": 2.6}, {"branch": 3, "at": "q = (2/11, 1/11, 1/11)", "equivalent_wavevectors": 24, "frequency_cm-1": 66, "speed_km_per_s": 4.0, "lifetime_ps": 95, "percent_of_heat": 2.2}], "heat_capacity_weighted_anharmonic_linewidth_percent_of_frequency": 0.37, "cubic_forces_at_classical_thermal_displacements_percent_of_harmonic": 16, "four_phonon_percent_of_heat_carrying_phonons_scattering": 13, "tunnelling_percent_of_conductivity": 1}, "structure": {"cell": {"a": 5.78}, "sites": [["In", "1a", 0, 0, 0], ["Al", "3c", 0, 0.5, 0.5], ["As", "4e", 0.2606, 0.2606, 0.2606]], "relaxed_in": "r²SCAN", "starting_structure": "an ordered model of a disordered alloy, made by putting other elements into a structure from the Materials Project or the Crystallography Open Database and relaxing it with the learned potential PET-OMat"}, "ground_state": {"method": "r²SCAN", "program": "dft", "energy_above_hull_meV_per_atom": 11, "magnetic_order": "none"}, "notes_on_the_results": {"notes": ["The conductivity would be 16% higher without four-phonon scattering, and 2% lower in the relaxation-time approximation.", "Our own correction for the longest sound waves, which phono3py's mesh samples poorly, gives 10% of the conductivity.", "A separate calculation of its harmonic spectrum, by frozen waves, found no imaginary mode at its own wavevectors."]}, "run_times": {"this_property": ["Drawing of randomly displaced supercells: 1 s on 4 vCPUs (Intel Xeon).", "r²SCAN single point, 36 runs: from 8 s (40 atoms, 9 k-points) to 19 s (40 atoms, 16 k-points) on 16 vCPUs (AMD EPYC), summing to 6.8 min.", "r²SCAN single point, 46 runs: from 9 s (24 atoms, 2×2×2 k-mesh) to 40 s (24 atoms, 12 k-points) on 4 vCPUs, summing to 15 min.", "r²SCAN DFPT permittivity and Born charges with their ground state (8 atoms, 5×5×5 k-mesh, 5×5×5 k-mesh for the density and further k-points of its own for the field's response): 25 s on 4 vCPUs (AMD EPYC).", "phono3py and FourPhonon, phonon Boltzmann transport with three-phonon scattering and randomly sampled four-phonon processes, after a fit of force constants to given forces (8 atoms, 1,331 three-phonon q-points): 54 s on 16 vCPUs (Intel Xeon).", "Together these used 3.1 vCPU-hours."]}}